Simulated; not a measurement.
{"formula": "BaAu6Sb2", "space_group": "P4/mmm", "property": "electric field gradients and quadrupole couplings", "method": {"name": "r²SCAN", "program": "dft", "known_error": "These runs use's own PAW data, which differ from the ground state's."}, "notes": ["The gradients are for atoms at rest. Vzz is the tensor's principal value of largest size. A coupling is the size of eQVzz/h, for the isotope's tabulated quadrupole moment Q (Stone, IAEA, INDC(NDS)-0833, 2021). A site's number counts its element's sites in the structure's order.", "Spin–orbit coupling is left out, which can move the gradients at and beside Au and Sb. In our tests it moved some heavy elements' by next to nothing, and Bi's in Bi₂Se₃ by over half."], "caution": "Some of these results are doubtful; see the notes after them.", "structure": {"cell": {"a": 4.749, "c": 9.325}, "sites": [["Ba", "1a", 0, 0, 0], ["Au", "1b", 0, 0, 0.5], ["Au", "1d", 0.5, 0.5, 0.5], ["Au", "4i", 0, 0.5, 0.325], ["Sb", "2h", 0.5, 0.5, 0.1751]], "relaxed_in": "r²SCAN", "starting_structure": "a calculated one from the Alexandria database"}, "values": {"sites": {"Ba": {"Vzz_1e21_V_per_m2": -1.52, "asymmetry": 0.0, "isotope": "137Ba", "quadrupole_coupling_size_MHz": 8.68, "highest_NQR_line_MHz": 4.34}, "Au1": {"Vzz_1e21_V_per_m2": 4.67, "asymmetry": 0.0, "Vzz_axis": "along c", "isotope": "197Au", "quadrupole_coupling_size_MHz": 61.7, "highest_NQR_line_MHz": 30.9}, "Au2": {"Vzz_1e21_V_per_m2": -2.09, "asymmetry": 0.0, "Vzz_axis": "along c (towards a neighbouring Sb)", "isotope": "197Au", "quadrupole_coupling_size_MHz": 27.6, "highest_NQR_line_MHz": 13.8}, "Au3": {"Vzz_1e21_V_per_m2": 10.5, "asymmetry": 0.34, "Vzz_axis": "at right angles to c", "isotope": "197Au", "quadrupole_coupling_size_MHz": 139, "highest_NQR_line_MHz": 71.1}, "Sb": {"Vzz_1e21_V_per_m2": 15.3, "asymmetry": 0.0, "isotope": "121Sb", "quadrupole_coupling_size_MHz": 201, "highest_NQR_line_MHz": 60.4}}}, "ground_state": {"method": "r²SCAN", "program": "dft", "energy_above_hull_meV_per_atom": 62, "magnetic_order": "none"}, "notes_on_the_results": {"notes": ["At Au2, a coarser mesh of k-points changes the gradient by 19%.", "By Löwdin's projections in the DFT code, Au1's d orbitals hold 9.81 electrons, and dxy + dx²−y² − (dxz + dyz)/2 − dz² is −0.01, with z along the axis of Vzz; Au2's d orbitals hold 9.74 electrons, and dxy + dx²−y² − (dxz + dyz)/2 − dz² is +0.03, with z along the axis of Vzz; Au3's d orbitals hold 9.74 electrons, and dxy + dx²−y² − (dxz + dyz)/2 − dz² is −0.06, with z along the axis of Vzz. These counts move charge from anions to cations, so they compare only between sites with like neighbours, and to about 0.03 electron. A positive imbalance makes Vzz more positive, but uneven p orbitals, which aren't counted, often outweigh it.", "The gradient at Au1, Au2 and Au3 is less sure than the known error says. Those of linear gold(I) were 11 to 38% too small, and those of square-planar gold(III) up to 1.9 mm/s off, most of all where the measured one is near zero.", "At Ba and Sb, a coarser mesh of k-points may change the gradient by up to a quarter, or by 0.04 × 10²¹ V/m² where it is small."]}, "run_times": {"this_property": ["r²SCAN single point with electric field gradients (9 atoms, 1,960 k-points): 83 s on 4 vCPUs (Intel Xeon).", "r²SCAN single point with electric field gradients on a coarser k-mesh as a check (9 atoms, 968 k-points): 78 s on 4 vCPUs (Intel Xeon).", "r²SCAN single point (9 atoms, 432 k-points): 33 s on 4 vCPUs (Intel Xeon).", "Together these used 13 vCPU-minutes."]}}